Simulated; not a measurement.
{"formula": "KIO3", "space_group": "R3m", "property": "relaxed structure and ground state", "method": {"name": "PBEsol", "program": "dft", "in_general": "The crystal is relaxed with density functional theory in a plane-wave PAW code, using PBEsol, a GGA functional, with spin. DFT starts from a learned potential's guess (PET-MAD or PET-OMat) where that lies near the starting structure, and from the starting structure too where the guess goes far. A few collinear magnetic orders are tried wherever a moment survives, and the relaxation keeps the starting symmetry unless such an order lowers it. All this is at 0 K, for perfectly ordered crystals, without zero-point energy, spin–orbit coupling, a Hubbard U or long-range dispersion forces.", "caveats": ["At room temperature the crystal is triclinic, so a measurement may be of that form and not of this one."]}, "structure": {"cell": {"a": 6.167, "c": 7.832}, "sites": [["K", "3a", 0, 0, 0], ["I", "3a", 0, 0, 0.5031], ["O", "9b", 0.1512, 0.8488, 0.3913]], "relaxed_in": "PBEsol", "starting_structure": "a calculated one from the Materials Project", "before_relaxation": {"space_group": "R3m", "cell": {"a": 6.203, "c": 7.864}, "sites": [["K", "3a", 0, 0, 0], ["I", "3a", 0, 0, 0.4985], ["O", "9b", 0.1488, 0.8512, 0.3883]]}}, "values": {"volume_Å3_per_atom": 17.2, "density_g_per_cm3": 4.13, "formation_energy_eV_per_atom": -0.992, "band_gap_eV": 2.16, "least_direct_gap_eV": 2.16, "magnetic_order": "none"}, "notes_on_the_results": {"notes": ["Relaxed KIO₃: space group R3m, 5 atoms in the primitive cell, 17.20 Å³ per atom, 4.13 g/cm³", "Neighbours: K has 12 O (3 at 2.90, 6 at 3.12 and 3 at 3.46 Å) [KO₁₂ cuboctahedron]. I has 3 O at 1.84 Å [IO₃ trigonal pyramid]. O has 1 I at 1.84 Å and 4 K (1 at 2.90, 2 at 3.12 and 1 at 3.46 Å). The shortest K–I distance is 3.78 Å.", "Formation energy: −0.992 eV per atom, from bcc K (space group Im-3m), solid I₂ (space group Cmce) and O₂ molecules.", "Magnetism: no moments survive from a start with parallel spins.", "Band gap (PBEsol): 2.16 eV, direct, at the zone-boundary point k = (0, 0, 1.5). Here k is in the reciprocal axes of the conventional cell."]}, "run_times": {"this_calculation": ["PBEsol single point, 2 runs (5 atoms): 2 s (500 k-points) and 3 s (108 k-points, spin-polarised) on 4 vCPUs (AMD EPYC).", "PBEsol relaxation (5 atoms, 108 k-points, 5 steps): 4 s on 4 vCPUs (AMD EPYC).", "PBEsol single point with band energies, 2 runs (5 atoms, 108 k-points): 2 s (bands at 3 k-points) and 5 s (bands at 101 k-points) on 4 vCPUs (AMD EPYC).", "Together these used 64 vCPU-seconds."]}}